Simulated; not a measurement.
{"material": "amorphous Ge₂₁Sn₆Te₃₈Se₃₅", "nominal_atomic_percent": {"Ge": 21.0, "Se": 35.0, "Sn": 6.0, "Te": 38.0}, "how_its_cells_were_made": "A learned potential (a NEP) cooled 6 melts of about 100 atoms (starting temperature 1200 K) at 0.7 K/ps, under 0.3 GPa, and another, PET-MAD, annealed them. VASP, in r²SCAN+rVV10 without spin, then relaxed each glass's atoms and volume at 0 K. The melts were cooled under a load, which was chosen to bring six trial glasses near their measured densities. So fast a quench leaves more disorder than a real glass has, and the composition may really crystallise or unmix.", "cell": "Number 3 of 6. One cell's values scatter about the glass's.", "atoms_in_the_cell": {"Ge": 21, "Se": 35, "Sn": 6, "Te": 38}, "structure": {"method": "A learned potential's quench, last relaxed in r²SCAN+rVV10 by our DFT code.", "cubic_cell_side_angstrom": 14.881, "positions_angstrom": {"Ge": [[7.92, 10.59, 1.48], [5.94, 1.91, 5.11], [7.42, 0.95, 8.37], [13.76, 0.84, 3.61], [5.01, 12.33, 1.97], [11.02, 6.42, 5.08], [1.14, 8.18, 1.59], [9.8, 5.46, 13.89], [8.12, 12.46, 13.01], [1.96, 4.85, 0.7], [3.54, 2.63, 13.32], [10.39, 14.47, 10.02], [5.59, 7.88, 9.18], [11.02, 14.8, 1.05], [12.62, 3.39, 5.82], [2.48, 8.35, 8.85], [7.9, 5.96, 10.96], [7.53, 9.74, 11.46], [9.55, 7.45, 2.16], [4.6, 2.65, 1.96], [8.69, 8.52, 4.26]], "Se": [[7.05, 7.64, 12.51], [1.77, 10.5, 8.15], [12.96, 1.37, 1.38], [6.11, 0.82, 10.38], [3.58, 2.09, 5.51], [6.85, 2.89, 7.08], [6.29, 5.62, 9.26], [6.46, 3.43, 3.3], [2.6, 3.77, 2.75], [4.2, 7.83, 7.24], [11.73, 6.67, 2.77], [2.33, 8.46, 14.44], [5.24, 3.59, 14.75], [6.06, 11.44, 12.3], [9.98, 6.48, 10.04], [13.07, 2.03, 7.69], [9.17, 1.32, 1.21], [7.37, 9.44, 9.09], [8.43, 5.65, 1.08], [9.7, 1.45, 8.72], [9.74, 9.27, 0.64], [5.69, 9.74, 1.39], [1.31, 3.1, 14.1], [10.44, 8.57, 5.89], [4.59, 0.36, 1.93], [8.09, 12.79, 0.56], [3.92, 8.48, 10.78], [12.79, 5.69, 6.46], [3.94, 3.84, 11.32], [14.2, 3.15, 4.1], [8.25, 10.85, 3.87], [11.79, 4.27, 14.47], [4.17, 12.22, 4.35], [10.49, 2.64, 5.21], [0.05, 6.05, 1.38]], "Sn": [[4.64, 5.92, 3.55], [10.44, 7.67, 12.35], [5.16, 9.75, 4.2], [1.54, 11.57, 3.54], [2.01, 0.01, 0.93], [10.85, 3.33, 2.05]], "Te": [[12.89, 0.12, 10.52], [3.9, 0.07, 13.2], [3.84, 1.89, 9.64], [6.86, 13.63, 7.04], [6.9, 7.21, 5.52], [13.56, 11.33, 5.87], [2.61, 12.0, 0.76], [14.84, 5.95, 12.26], [0.75, 2.01, 7.69], [8.98, 4.87, 5.49], [12.37, 2.29, 12.43], [13.27, 4.33, 10.7], [8.11, 3.95, 12.56], [13.2, 8.07, 12.95], [2.53, 8.23, 3.8], [3.88, 6.4, 14.71], [9.87, 10.67, 12.25], [10.54, 12.33, 8.56], [1.86, 14.63, 11.19], [3.93, 4.6, 6.37], [14.36, 8.93, 7.05], [14.2, 10.06, 1.57], [0.64, 12.3, 12.19], [3.42, 13.85, 7.58], [11.49, 12.83, 2.69], [12.7, 9.57, 3.85], [11.54, 13.92, 13.53], [8.69, 14.87, 12.11], [14.11, 13.07, 14.41], [0.95, 6.17, 9.01], [13.27, 8.96, 9.7], [0.64, 14.15, 8.23], [11.91, 14.38, 4.92], [12.98, 11.69, 9.96], [7.36, 14.7, 4.58], [3.87, 11.78, 9.31], [1.17, 14.58, 3.9], [1.26, 5.38, 6.3]]}}, "density": {"method": "The volume that VASP's r²SCAN+rVV10 gave after the learned potential's quench.", "known_error": "It was about 4% under the measured density in 32 chalcogenide glasses and films.", "g_per_cm3": 4.96}, "thermal_conductivity": {"method": "Calculated by the harmonic theory of Allen and Feldman, in r²SCAN+rVV10 without spin, by our plane-wave PAW DFT code. That relaxed the cell's atoms again at its volume, to 0.003 eV/Å, and found its force constants by perturbation theory, at 300 eV and Γ. They were interpolated to 4×4×4 wavevectors, with the long-ranged forces of the Born charges. A mode's diffusivity sums its couplings to the others by the heat flux, and we gave that sum's delta function a Gaussian's standard deviation of 0.32 meV, which is four spacings of the lower half of the modes. The modes have Bose–Einstein statistics, and the structure is frozen at every temperature. Anharmonicity, the long free paths of sound waves, any electrons' heat and a film's interfaces are left out.", "known_error": "It usually reads low, and it failed its check on changes. For about 35 chalcogenide glasses and films at room temperature, it gave a median of about 0.75 of the measured value, and 0.6 to 1.15 for eight in ten. Most bulk selenides read about 0.7, as did Ge₂Sb₂Te₅, the best-measured film, while one laboratory's films and two Te-rich glasses mostly read high. It followed the changes among bulk Ge–Ga–Se glasses, but among like tellurides it did worse than assuming none. Other temperatures are unchecked, and many such glasses soften or crystallise below 600 K.", "at_300_k_w_per_m_k": 0.131, "along_x_y_and_z_at_300_k_w_per_m_k": [0.131, 0.138, 0.125], "by_temperature_w_per_m_k": {"100 K": 0.122, "150 K": 0.128, "200 K": 0.13, "250 K": 0.131, "300 K": 0.131, "400 K": 0.132, "500 K": 0.132, "600 K": 0.133}}, "dielectric_response": {"method": "Perturbation theory in r²SCAN+rVV10 by our DFT code, on one shifted k-point, with the ions' part from the harmonic modes at Γ. One soft mode can dominate that part in a cell.", "known_error": "These weren't checked against measurements, and defect levels in a quenched cell's gap can inflate them. In 99 chalcogenide cells the electronic constant was a median 6% above that of a method in VASP, and the static one 9%. In this cell, the program warned that the k-points may be too few for this response.", "electronic_dielectric_constant": 10.9, "static_dielectric_constant": 19.6, "mean_born_charges_e": {"Ge": 2.27, "Se": -1.58, "Sn": 2.94, "Te": -0.26}}, "run_times": ["r²SCAN+rVV10 relaxation, perturbation theory with a field and Allen–Feldman sums in our DFT code (100 atoms): 2,554 s on 16 vCPUs (AMD EPYC)."]}